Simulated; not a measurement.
{"formula": "La2AuZn4Al3", "space_group": "P-4m2", "property": "electric field gradients and quadrupole couplings", "method": {"name": "r²SCAN", "program": "dft", "known_error": "These runs use's own PAW data, which differ from the ground state's."}, "notes": ["The gradients are for atoms at rest. Vzz is the tensor's principal value of largest size. A coupling is the size of eQVzz/h, for the isotope's tabulated quadrupole moment Q (Stone, IAEA, INDC(NDS)-0833, 2021). A site's number counts its element's sites in the structure's order.", "Spin–orbit coupling is left out, which can move the gradients at and beside Au. In our tests it moved some heavy elements' by next to nothing, and Bi's in Bi₂Se₃ by over half."], "structure": {"cell": {"a": 4.342, "c": 10.658}, "sites": [["La", "2g", 0, 0.5, 0.2536], ["Au", "1a", 0, 0, 0], ["Zn", "1c", 0.5, 0.5, 0.5], ["Zn", "1d", 0, 0, 0.5], ["Zn", "2g", 0, 0.5, 0.8643], ["Al", "1b", 0.5, 0.5, 0], ["Al", "2g", 0, 0.5, 0.6292]], "relaxed_in": "r²SCAN", "starting_structure": "a calculated one from the Alexandria database"}, "values": {"sites": {"La": {"Vzz_1e21_V_per_m2": 4.71, "asymmetry": 0.4, "isotope": "139La", "quadrupole_coupling_size_MHz": 23.4, "highest_NQR_line_MHz": 4.94}, "Au": {"Vzz_1e21_V_per_m2": -4.37, "asymmetry": 0.0, "Vzz_axis": "along c", "isotope": "197Au", "quadrupole_coupling_size_MHz": 57.8, "highest_NQR_line_MHz": 28.9}, "Zn1": {"Vzz_1e21_V_per_m2": -4.33, "asymmetry": 0.0, "isotope": "67Zn", "quadrupole_coupling_size_MHz": 12.8, "highest_NQR_line_MHz": 3.84}, "Zn2": {"Vzz_1e21_V_per_m2": -3.63, "asymmetry": 0.0, "isotope": "67Zn", "quadrupole_coupling_size_MHz": 10.7, "highest_NQR_line_MHz": 3.21}, "Zn3": {"Vzz_1e21_V_per_m2": -0.29, "asymmetry": 0.34, "isotope": "67Zn", "quadrupole_coupling_size_MHz": 0.852, "highest_NQR_line_MHz": 0.25}, "Al1": {"Vzz_1e21_V_per_m2": -1.94, "asymmetry": 0.0, "isotope": "27Al", "quadrupole_coupling_size_MHz": 6.86, "highest_NQR_line_MHz": 2.06}, "Al2": {"Vzz_1e21_V_per_m2": 0.37, "asymmetry": 0.05, "isotope": "27Al", "quadrupole_coupling_size_MHz": 1.33, "highest_NQR_line_MHz": 0.398}}}, "ground_state": {"method": "r²SCAN", "program": "dft", "energy_above_hull_meV_per_atom": 63, "magnetic_order": "none"}, "notes_on_the_results": {"notes": ["By Löwdin's projections in the DFT code, Au's d orbitals hold 9.66 electrons, and dxy + dx²−y² − (dxz + dyz)/2 − dz² is 0.00, with z along the axis of Vzz. These counts move charge from anions to cations, so they compare only between sites with like neighbours, and to about 0.03 electron. A positive imbalance makes Vzz more positive, but uneven p orbitals, which aren't counted, often outweigh it.", "The gradient at Au is less sure than the known error says. Those of linear gold(I) were 11 to 38% too small, and those of square-planar gold(III) up to 1.9 mm/s off, most of all where the measured one is near zero.", "At La, Zn1, Zn2, Zn3, Al1 and Al2, a coarser mesh of k-points may change the gradient by up to a quarter, or by 0.04 × 10²¹ V/m² where it is small."]}, "run_times": {"this_property": ["r²SCAN single point with electric field gradients (10 atoms, 1,960 k-points): 99 s on 4 vCPUs (Intel Xeon).", "r²SCAN single point with electric field gradients on a coarser k-mesh as a check (10 atoms, 968 k-points): 80 s on 4 vCPUs (Intel Xeon).", "r²SCAN single point (10 atoms, 432 k-points): 34 s on 4 vCPUs (AMD EPYC).", "Together these used 14 vCPU-minutes."]}}